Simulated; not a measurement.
{"formula": "KLaS4", "space_group": "P4/nbm", "property": "electric field gradients and quadrupole couplings", "method": {"name": "r²SCAN+rVV10", "program": "dft", "known_error": "In our tests on 74 crystals, 83 quadrupole couplings of various elements lay typically 10% from the measured ones, and within 25% four times in five, though small ones can be far off."}, "notes": ["The gradients are for atoms at rest. Vzz is the tensor's principal value of largest size. A coupling is the size of eQVzz/h, for the isotope's tabulated quadrupole moment Q (Stone, IAEA, INDC(NDS)-0833, 2021).", "The remaining notes are on the crystal's structure and ground state.", "The gap in r²SCAN+rVV10 is typically 20 to 30% too narrow, by our tests."], "structure": {"origin_choice": 2, "cell": {"a": 6.11, "c": 7.974}, "sites": [["K", "2a", 0.25, 0.25, 0], ["La", "2b", 0.25, 0.25, 0.5], ["S", "8m", 0.1284, 0.8716, 0.2817]], "relaxed_in": "r²SCAN+rVV10", "starting_structure": "a calculated one, made by putting other elements into a structure from the Materials Project or the Crystallography Open Database and relaxing it with the learned potential PET-OMat"}, "values": {"sites": {"K": {"Vzz_1e21_V_per_m2": -0.75, "asymmetry": 0.0, "isotope": "39K", "quadrupole_coupling_size_MHz": 1.1, "highest_NQR_line_MHz": 0.55}, "La": {"Vzz_1e21_V_per_m2": 1.85, "asymmetry": 0.0, "Vzz_axis": "along c", "isotope": "139La", "quadrupole_coupling_size_MHz": 9.22, "highest_NQR_line_MHz": 1.98}, "S": {"Vzz_1e21_V_per_m2": 25.8, "asymmetry": 0.03, "isotope": "33S", "quadrupole_coupling_size_MHz": 43.3, "highest_NQR_line_MHz": 21.7}}}, "ground_state": {"method": "r²SCAN+rVV10", "program": "dft", "energy_above_hull_meV_per_atom": 18, "magnetic_order": "none"}, "run_times": {"this_property": ["r²SCAN+rVV10 single point with electric field gradients (12 atoms, 150 k-points): 21 s on 4 vCPUs (Intel Xeon)."]}}